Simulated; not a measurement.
{"formula": "MnSnS2", "space_group": "R-3m", "property": "plasma frequency and Fermi velocity", "method": {"name": "r²SCAN", "program": "The DFT code and BoltzTraP2 26.3.1", "known_error": "In our tests on 28 metals, its plasma frequencies missed the measured ones by 13% in the median and were mostly too high, most of all in the magnets Fe and FeSn, at 1.7 and 2.6 times the measured."}, "notes": ["BoltzTraP2 interpolated the bands from 765 irreducible k-points. The sums over the Fermi surface are at 300 K, without spin–orbit coupling. The plasma frequency is Drude's, unscreened. All electrons are taken to have one mean free path λ, which isn't calculated. Correlations that make electrons heavier are left out.", "These are the figures of the magnetic order that is given, and can change much with that order.", "The remaining notes are on the crystal's structure and ground state.", "Without a U, r²SCAN can turn an insulating sulfide or selenide with moments into a metal, as r²SCAN did GaV₄S₈ in our tests, though most such metals had no gap in HSE06 either.", "r²SCAN can give a metal moments that are too large, or that the real one lacks, and can choose the wrong order."], "values": {"plasma_frequency_eV": 4.95, "rms_fermi_velocity_1e5_m_per_s": 6.67, "resistivity_times_mean_free_path_1e-16_ohm_m2": 15.1, "lowest_plasma_frequency_eV": 3.75, "highest_plasma_frequency_eV": 5.45, "resistivity_times_mean_free_path_along_best_axis_1e-16_ohm_m2": 13.5, "resistivity_times_mean_free_path_along_worst_axis_1e-16_ohm_m2": 19.7, "spin_polarisation_of_current_percent": 11}, "structure": {"cell": {"a": 3.46, "c": 24.651}, "sites": [["Mn", "3a", 0, 0, 0], ["Sn", "3b", 0, 0, 0.5], ["S", "6c", 0, 0, 0.3877]], "relaxed_in": "r²SCAN", "starting_structure": "a calculated one from the Alexandria database"}, "ground_state": {"method": "r²SCAN", "program": "dft", "energy_above_hull_meV_per_atom": 195, "magnetic_order": "ferromagnetic"}, "notes_on_the_results": {"notes": ["The plasma frequency is 5.45 eV in the ab plane and 3.75 along c, with a root mean square of 4.95.", "The resistivity times λ is 13.5 × 10⁻¹⁶ Ω m² in the ab plane and 19.7 along c, with a harmonic mean of 15.1.", "The mean plasma frequency is 3.69 eV for the majority spin and 3.30 eV for the minority spin, which add in squares. In these sums the two spins have 0.39 and 0.06 states per eV and atom, with root-mean-square velocities of 5.35 and 12.0 × 10⁵ m/s. With one relaxation time, the current's spin polarisation is 11%, in favour of the majority spin."]}, "run_times": {"this_property": ["r²SCAN single point with band energies, 5 runs (4 atoms, 3,136 k-points, spin-polarised): from 13 s (bands at 111 k-points) to 19 s (bands at 765 k-points) on 16 vCPUs (AMD EPYC), summing to 75 s.", "BoltzTraP2, band interpolation and Boltzmann transport, 3 runs (4 atoms, 6 bands): from 14 s (765 irreducible k-points) to 15 s (256 irreducible k-points) on 4 vCPUs (Intel Xeon), summing to 44 s.", "Together these used 23 vCPU-minutes."]}}